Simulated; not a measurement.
{"formula": "TeO2", "space_group": "C2", "property": "electronic permittivity and Born charges", "method": {"name": "HSE06 perturbation theory, with the ions held, on the structure from r²SCAN", "program": "dft", "known_error": "In our tests of HSE06 on 19 crystals without moments, the electronic permittivity was typically 2% from the measured one, and at worst 35% too low."}, "notes": ["The indices and the reflectance, at normal incidence, hold well below the gap and above the vibrations, and the polarisability is by Clausius and Mossotti's relation. A single permittivity is a mean over directions, and the single index and the reflectance follow from the mean electronic permittivity. The principal indices are listed lowest first, and the birefringence is their spread.", "Tensors have x along a and y in the plane of a and b, and a Born tensor is that of the atom at its site's listed position, with a row for each direction of the field. An element's sites are numbered in the structure's order.", "The structure's stability wasn't tested in HSE06.", "The values leave out spin–orbit coupling.", "The remaining notes are on the crystal's structure and ground state.", "The gap in r²SCAN is typically 20 to 30% too narrow, by our tests."], "structure": {"cell": {"a": 7.683, "b": 4.657, "c": 5.363, "beta": 95.55}, "sites": [["Te", "4c", 0.1365, 0, 0.2728], ["O", "2a", 0, 0.7901, 0], ["O", "2b", 0, 0.7952, 0.5], ["O", "4c", 0.1959, 0.214, 0.6871]], "relaxed_in": "r²SCAN", "starting_structure": "a calculated one from the Alexandria database"}, "values": {"electronic_permittivity": 4.26, "refractive_index": 2.07, "principal_refractive_indices": [1.893, 2.038, 2.249], "birefringence": 0.356, "reflectance_below_the_gap": 0.121, "electronic_polarisability_Å3_per_formula_unit": 5.94, "electronic_permittivity_tensor": [[4.45, 0, 0.42], [0, 3.58, 0], [0.42, 0, 4.76]], "born_charges_e": [{"site": "Te", "mean": 4.38, "tensor": [[4.62, 0.27, 0.77], [-0.51, 3.35, 0.82], [0.85, 0.81, 5.17]]}, {"site": "O1", "mean": -2.36, "tensor": [[-1.98, 0, -1.27], [0, -1.3, 0], [-1.96, 0, -3.8]]}, {"site": "O2", "mean": -1.99, "tensor": [[-2.57, 0, 0.98], [0, -1.17, 0], [0.93, 0, -2.22]]}, {"site": "O3", "mean": -2.21, "tensor": [[-2.34, -1.51, -0.63], [-0.97, -2.12, -0.74], [-0.34, -0.67, -2.17]]}]}, "measured": ["Measured on TeO2 (alpha, tetragonal paratellurite, P41212): electronic permittivity 5.38 (single crystal, along c, 300 K, FT-IR reflectance).", "Measured on TeO2 (P41212): refractive index 2.26 (at 633 nm).", "Measured on TeO2 (phase not stated): refractive index 2.26 (single crystal, at 630 nm, anomalous Bragg diffraction geometry).", "Measured on TeO2 (P41212): refractive index 2.27 (at 633 nm).", "Measured on TeO2 (tellurite, Pbca): size of the birefringence 0.35 (single crystal, at 671 nm)."], "ground_state": {"method": "r²SCAN", "program": "dft", "energy_above_hull_meV_per_atom": 35, "magnetic_order": "none"}, "notes_on_the_results": {"notes": ["The remaining notes are on the crystal's structure and ground state.", "The crystal lies 35 meV per atom above another structure of this formula, a measured one (COD 1520934) in space group P2_12_12_1.", "Another structure of this formula, a measured one (COD 1530871) in space group P4_32_12, lies 34 meV per atom below the crystal."]}, "run_times": {"this_property": ["HSE06 single point (6 atoms, 36 k-points): 9 s on 16 vCPUs (AMD EPYC).", "HSE06 DFPT permittivity and Born charges with their ground state (6 atoms, 36 k-points, further k-points of its own for the field's response): 22 s on 16 vCPUs (AMD EPYC).", "Together these used 8.3 vCPU-minutes."]}}